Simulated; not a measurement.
{"film": "borosilicate glass with four B to 15 Si", "gas": "HF", "bond": "Si–O", "reaction": "Si–O + HF → Si–F + H–O", "method": "Plane-wave PAW DFT in VASP 6.6.1, at Γ, in fixed periodic cells with one molecule and no spin. The learned potential PET-MAD, with D3(BJ), proposed paths from each bond's roomiest sides, chose the bonds that DFT repeats, and chose the optimiser's steps. r²SCAN+rVV10 converged every minimum and saddle on its own forces at 400 eV, and relaxed down both sides of each saddle. Vibrations, and the energies that an outcome or a doubt quotes, are also at those settings. The other energies are single points at those structures, at 600 eV and with harder PAW datasets for most non-metals, in r²SCAN+rVV10, r²SCAN, rev-vdW-DF2 and PBE0-D3(BJ), of which the last three may prefer other structures. The top and the products were also tried as a triplet and with opposed spins, in r²SCAN+rVV10.", "cells": "The film is modelled by 5 periodic cells, with no surface, which were chosen from 12 for a low energy and a wide gap. Each was built from chosen groups, with no dangling bond, by Wooten, Winer and Weaire's bond switching on our own rough springs, at a chosen 2.12 g/cm³, so its chemistry is assumed, and a deposited film has more defects. The learned potential PET-MAD-S 1.6 then relaxed each, with or without a brief anneal, and kept whichever of 40 or more local disturbances lowered it, and r²SCAN+rVV10 relaxed it to zero stress. This record uses 3 of them, with their atoms relaxed again in VASP.", "atoms_in_a_cell": {"Si": 30, "B": 8, "O": 72}, "check_against_measurements": "These reactions missed our check against the literature, which is thin, and covers only H₂O and H₂ at Si–O, Ge–O, Si–Si and Si–N. With zero-point energies, r²SCAN+rVV10's lowest energies of reaction were 0.5 to 1.6 eV under four measured enthalpies, in silica, a sodium silicate and amorphous silicon, with one sign right. That mean error of 1.1 eV, or 530% of their size, misses both our first mark of 35% and the looser 0.3 eV that replaced it. Looking afterwards, we found each measured value between our lowest and typical ones, so these quickly made cells' most strained bonds are probably weaker than those that such measurements see. Only two of three measured orders were right, as H₂ came out harder to free from silicon than from its nitride. Two barriers met their mark of 25% on average, which says little: H₂'s release from silicon was 36% too high, and SiO₂'s typical barrier for H₂O matched a value that a model only extrapolates from the growth of cracks.", "known_errors": "In 14 such reactions of small molecules, all four functionals put the top too low against CCSD(T), by 0.16 to 0.23 eV on average (12 to 18%). So their agreement doesn't bound the error, and a rate may be 10³ to 10⁴ times too high at 25 °C, though tunnelling would raise the true one. Their energies of reaction were 0.03 to 0.05 eV off (4 to 8%). At 26 bonds in films, none of them a sulphide or selenide, our second DFT code agreed in r²SCAN+rVV10 to about 0.01 eV (1 to 2%). So did a 2×2×2 mesh, but for In₂O₃ and silicon's Si–Si, where it was 0.05 to 0.08 eV higher (3 to 13%). The search can miss the molecule's lowest pose near a bond, which leaves a barrier too low. The rest is by the learned potential. In a cell twice as wide, tops moved by 0.05 eV on average (3%) and products by 0.08 eV (13%), mostly down. The choice of random bonds leaves a typical value unsure by about 0.2 eV (11% of a top, and 27% of an energy of reaction), and a lowest value depends on these cells' few most strained bonds. In eight cases of silicon's compounds with no metal, a search with twice the effort moved no lowest or median top or energy of reaction by over 0.07 eV (7% of their mean size).", "definitions": "The molecule H–Y splits across one of the film's bonds M–X, to give M–Y and X–H. Here M is Si, X is O, and Y is the molecule's F. Energies over the free gas include the strain of making room in a cell of fixed volume, which a surface would spare, and which can outweigh the bonds' own energies in a dense film or for a large molecule. The molecule reacts alone, inside the film. A second molecule, a surface, a charge or a radical can lower the barrier greatly. Other reactions, as where H goes to an atom that isn't bonded to M, weren't searched, and may be easier or end lower. These products too may lie lower once they have moved further apart. The top is the path's highest saddle, and the barrier counts from the lowest minimum found before it, which is usually the intact molecule near the bond or bound to M. Its way through the film to that minimum isn't included, and may be the slower step. The potential also proposed other forms of the molecule and of the products near the path's two ends, and the ways between those and the path weren't followed. The energy of reaction is that of the products' lowest form found. Where the film relaxed lower once the gas was taken away, energies count from that. Rates are for one bond, by harmonic transition-state theory, with no tunnelling or back reaction. Only the molecule, M, X and X's own H vibrate, none more softly than 60 cm⁻¹. A prefactor goes with the barrier as given, and so holds the zero-point term. The rate at 1 bar is the rate once there times the chance that a molecule is there, in equilibrium with an ideal gas, and free energies have each gas at 1 bar. The film needn't last at these temperatures.", "search": "The cells have 360 such bonds. The potential searched 24 at random, and 24 more whose tops or products were their cell's lowest in a quicker look at the rest. At the random ones it found a saddle at 24. Those counts aren't DFT's.", "summary_eV": {"the lowest top over the free gas": {"r²SCAN+rVV10": 0.54, "r²SCAN": 0.69, "rev-vdW-DF2": 0.6, "PBE0-D3(BJ)": 0.7}, "the barrier at the bond with the lowest top": {"r²SCAN+rVV10": 1.1, "r²SCAN": 1.11, "rev-vdW-DF2": 1.08, "PBE0-D3(BJ)": 1.15}, "the lowest energy of reaction": {"r²SCAN+rVV10": -1.05, "r²SCAN": -0.92, "rev-vdW-DF2": -0.8, "PBE0-D3(BJ)": -0.93}, "a typical top over the free gas": {"r²SCAN+rVV10": 0.93, "r²SCAN": 1.08, "rev-vdW-DF2": 0.97, "PBE0-D3(BJ)": 1.11, "note": "It's over 3 bonds."}, "a typical barrier": {"r²SCAN+rVV10": 1.36, "r²SCAN": 1.38, "rev-vdW-DF2": 1.32, "PBE0-D3(BJ)": 1.45, "note": "It's over 3 bonds."}, "a typical energy of reaction": {"r²SCAN+rVV10": 0.08, "r²SCAN": 0.24, "rev-vdW-DF2": 0.2, "PBE0-D3(BJ)": 0.27, "note": "It's over 3 bonds."}}, "methods_agree_on": {"the sign of the lowest energy of reaction": true, "the sign of a typical energy of reaction": true, "the order of the bonds' tops": true, "the order of their energies of reaction": true}, "bonds": [{"cell": 1, "atoms_M_and_X": [4, 72], "chosen_for": "being typical", "outcome": "The path has 2 saddles.", "over_the_free_gas_and_the_bare_film_eV": {"before the top": {"r²SCAN+rVV10": -0.38, "r²SCAN": -0.25, "rev-vdW-DF2": -0.29, "PBE0-D3(BJ)": -0.28}, "top": {"r²SCAN+rVV10": 0.94, "r²SCAN": 1.1, "rev-vdW-DF2": 1.03, "PBE0-D3(BJ)": 1.15}, "products": {"r²SCAN+rVV10": 0.21, "r²SCAN": 0.37, "rev-vdW-DF2": 0.32, "PBE0-D3(BJ)": 0.43}}, "barrier_eV": {"r²SCAN+rVV10": 1.32, "r²SCAN": 1.35, "rev-vdW-DF2": 1.32, "PBE0-D3(BJ)": 1.43}, "r²SCAN+rVV10": {"zero-point_energies_to_add_eV": {"before the top": 0.07, "top": 0.01, "products": 0.1}, "top's_imaginary_wavenumber_with_the_rest_of_the_film_held_per_cm": 409, "each_step's_start,_saddle_and_end_over_the_path's_start,_at_the_search's_settings,_eV": [[0.0, 1.26, 1.03], [1.03, 1.04, 0.59]], "bare_film": {"M's_neighbours_Å": "O 1.60, O 1.61, O 1.63, O 1.63", "X's_neighbours_Å": "Si 1.62, Si 1.63", "angles_at_X_from_M_degrees": [126], "distances_Å": {"M–X": 1.63}, "Bader_charges": {"M": 3.26, "X": -1.63}, "gap_at_Γ_eV": {"r²SCAN+rVV10": 6.2, "PBE0-D3(BJ)": 8.24}}, "before the top": {"distances_Å": {"M–X": 1.65, "M–Y": 4.01, "Y–H": 0.94, "X–H": 1.81}, "Bader_charges": {"M": 3.26, "X": -1.63, "Y": -0.77, "H": 0.74}, "Y's_neighbours_Å": "H 0.94", "gap_at_Γ_eV": {"r²SCAN+rVV10": 6.17, "PBE0-D3(BJ)": 8.22}}, "top": {"distances_Å": {"M–X": 1.78, "M–Y": 1.95, "Y–H": 1.28, "X–H": 1.1}, "Bader_charges": {"M": 3.27, "X": -1.56, "Y": -0.81, "H": 0.7}, "gap_at_Γ_eV": {"r²SCAN+rVV10": 6.1, "PBE0-D3(BJ)": 8.14}}, "products": {"distances_Å": {"M–X": 3.0, "M–Y": 1.61, "Y–H": 2.16, "X–H": 0.96}, "Bader_charges": {"M": 3.27, "X": -1.45, "Y": -0.86, "H": 0.66}, "Y's_neighbours_Å": "Si 1.61", "gap_at_Γ_eV": {"r²SCAN+rVV10": 6.19, "PBE0-D3(BJ)": 8.23}}, "atoms_about_M_at_the_top_Å": "Si(M) 0.00 0.00 0.00; O -1.32 0.84 0.40; O 1.22 0.77 -0.74; O 0.77 -0.31 1.45; O(X) -0.37 -1.72 -0.27; F(Y) -0.79 -0.25 -1.77; H(H) -0.75 -1.42 -1.25; B 0.27 -0.67 2.66; Si 0.52 -3.05 0.20; O 2.03 -2.55 0.16; O -3.41 0.17 -1.10; O 0.93 0.92 -3.40; O -0.07 -3.43 1.64; B 0.84 -0.40 -3.77; O 0.30 -4.21 -0.87; O -0.29 -0.91 -4.28", "rates": {"25 °C": {"log10_prefactor_per_s": 12.7, "log10_rate_once_there_per_s": -9.6, "log10_rate_at_1_bar_per_s": -10.6, "its_range_over_the_methods": [-14.1, -10.6], "free_energy_of_reaction_eV": 0.72}, "400 °C": {"log10_prefactor_per_s": 12.1, "log10_rate_once_there_per_s": 2.2, "log10_rate_at_1_bar_per_s": -1.8, "its_range_over_the_methods": [-3.4, -1.8], "free_energy_of_reaction_eV": 1.28}, "900 °C": {"log10_prefactor_per_s": 11.8, "log10_rate_once_there_per_s": 6.1, "log10_rate_at_1_bar_per_s": 1.3, "its_range_over_the_methods": [0.4, 1.3], "free_energy_of_reaction_eV": 1.99}}}}, {"cell": 1, "atoms_M_and_X": [14, 64], "chosen_for": "a low top", "outcome": "The path has one saddle. The barrier counts from another minimum of the molecule's, which lies 0.34 eV under the path's start. M and X stay bonded in the products.", "over_the_free_gas_and_the_bare_film_eV": {"before the top": {"r²SCAN+rVV10": -0.51, "r²SCAN": -0.35, "rev-vdW-DF2": -0.39, "PBE0-D3(BJ)": -0.31}, "top": {"r²SCAN+rVV10": 0.57, "r²SCAN": 0.74, "rev-vdW-DF2": 0.65, "PBE0-D3(BJ)": 0.8}, "products": {"r²SCAN+rVV10": 0.12, "r²SCAN": 0.28, "rev-vdW-DF2": 0.21, "PBE0-D3(BJ)": 0.32}}, "barrier_eV": {"r²SCAN+rVV10": 1.08, "r²SCAN": 1.09, "rev-vdW-DF2": 1.04, "PBE0-D3(BJ)": 1.11}, "r²SCAN+rVV10": {"zero-point_energies_to_add_eV": {"before the top": 0.08, "top": 0.0, "products": 0.1}, "top's_imaginary_wavenumber_with_the_rest_of_the_film_held_per_cm": 442, "bare_film": {"M's_neighbours_Å": "O 1.60, O 1.61, O 1.62, O 1.62", "X's_neighbours_Å": "Si 1.62, Si 1.63", "angles_at_X_from_M_degrees": [130], "distances_Å": {"M–X": 1.62}, "Bader_charges": {"M": 3.26, "X": -1.64}, "gap_at_Γ_eV": {"r²SCAN+rVV10": 6.2, "PBE0-D3(BJ)": 8.24}}, "before the top": {"distances_Å": {"M–X": 1.62, "M–Y": 3.12, "Y–H": 0.96, "X–H": 3.33}, "Bader_charges": {"M": 3.26, "X": -1.64, "Y": -0.8, "H": 0.75}, "Y's_neighbours_Å": "H 0.96", "gap_at_Γ_eV": {"r²SCAN+rVV10": 6.19, "PBE0-D3(BJ)": 8.23}}, "top": {"distances_Å": {"M–X": 1.74, "M–Y": 2.01, "Y–H": 1.3, "X–H": 1.1}, "Bader_charges": {"M": 3.26, "X": -1.58, "Y": -0.81, "H": 0.69}, "gap_at_Γ_eV": {"r²SCAN+rVV10": 6.21, "PBE0-D3(BJ)": 8.25}}, "products": {"distances_Å": {"M–X": 1.82, "M–Y": 1.7, "Y–H": 2.16, "X–H": 1.01}, "Bader_charges": {"M": 3.28, "X": -1.55, "Y": -0.87, "H": 0.69}, "Y's_neighbours_Å": "Si 1.70", "gap_at_Γ_eV": {"r²SCAN+rVV10": 6.08, "PBE0-D3(BJ)": 8.12}}, "atoms_about_M_at_the_top_Å": "Si(M) 0.00 0.00 0.00; O -0.88 1.34 0.15; O 1.36 -0.08 -0.88; O -1.04 -0.88 -0.92; O(X) 0.01 -1.12 1.33; F(Y) 1.14 0.73 1.49; H(H) 0.64 -0.41 1.88; Si -1.10 -2.45 -1.24; Si 2.86 0.54 -0.87; Si -0.56 -2.67 1.62; O -0.97 -3.25 0.18; O -0.39 3.20 2.00; O -0.42 0.09 3.92; O -1.83 -2.53 2.59; O 0.67 -3.45 2.28; O 3.66 -0.23 2.63; O 1.14 2.26 3.98", "rates": {"25 °C": {"log10_prefactor_per_s": 13.5, "log10_rate_once_there_per_s": -4.8, "log10_rate_at_1_bar_per_s": -4.9, "its_range_over_the_methods": [-7.8, -4.9], "free_energy_of_reaction_eV": 0.64}, "400 °C": {"log10_prefactor_per_s": 12.8, "log10_rate_once_there_per_s": 4.7, "log10_rate_at_1_bar_per_s": 1.2, "its_range_over_the_methods": [-0.5, 1.2], "free_energy_of_reaction_eV": 1.24}, "900 °C": {"log10_prefactor_per_s": 12.6, "log10_rate_once_there_per_s": 7.9, "log10_rate_at_1_bar_per_s": 3.0, "its_range_over_the_methods": [2.1, 3.0], "free_energy_of_reaction_eV": 2.01}}}}, {"cell": 1, "atoms_M_and_X": [17, 90], "chosen_for": "being typical", "outcome": "The path has one saddle. The barrier counts from another minimum of the molecule's, which lies 0.10 eV under the path's start. The products' lowest form is 0.07 eV under the path's own end.", "over_the_free_gas_and_the_bare_film_eV": {"before the top": {"r²SCAN+rVV10": -0.44, "r²SCAN": -0.33, "rev-vdW-DF2": -0.39, "PBE0-D3(BJ)": -0.38}, "top": {"r²SCAN+rVV10": 0.94, "r²SCAN": 1.09, "rev-vdW-DF2": 0.95, "PBE0-D3(BJ)": 1.12}, "products": {"r²SCAN+rVV10": 0.17, "r²SCAN": 0.37, "rev-vdW-DF2": 0.28, "PBE0-D3(BJ)": 0.42}}, "barrier_eV": {"r²SCAN+rVV10": 1.38, "r²SCAN": 1.41, "rev-vdW-DF2": 1.34, "PBE0-D3(BJ)": 1.5}, "r²SCAN+rVV10": {"zero-point_energies_to_add_eV": {"before the top": 0.07, "top": 0.02, "products": 0.11}, "top's_imaginary_wavenumber_with_the_rest_of_the_film_held_per_cm": 256, "bare_film": {"M's_neighbours_Å": "O 1.61, O 1.61, O 1.61, O 1.62", "X's_neighbours_Å": "Si 1.61, Si 1.61", "angles_at_X_from_M_degrees": [148], "distances_Å": {"M–X": 1.61}, "Bader_charges": {"M": 3.28, "X": -1.64}, "gap_at_Γ_eV": {"r²SCAN+rVV10": 6.2, "PBE0-D3(BJ)": 8.24}}, "before the top": {"distances_Å": {"M–X": 1.61, "M–Y": 3.8, "Y–H": 0.95, "X–H": 4.38}, "Bader_charges": {"M": 3.28, "X": -1.63, "Y": -0.78, "H": 0.74}, "Y's_neighbours_Å": "H 0.95", "gap_at_Γ_eV": {"r²SCAN+rVV10": 6.21, "PBE0-D3(BJ)": 8.26}}, "top": {"distances_Å": {"M–X": 1.8, "M–Y": 1.89, "Y–H": 1.29, "X–H": 1.09}, "Bader_charges": {"M": 3.28, "X": -1.56, "Y": -0.81, "H": 0.69}, "gap_at_Γ_eV": {"r²SCAN+rVV10": 6.16, "PBE0-D3(BJ)": 8.2}}, "products": {"distances_Å": {"M–X": 2.83, "M–Y": 1.58, "Y–H": 3.19, "X–H": 0.97}, "Bader_charges": {"M": 3.28, "X": -1.47, "Y": -0.85, "H": 0.66}, "Y's_neighbours_Å": "Si 1.58", "gap_at_Γ_eV": {"r²SCAN+rVV10": 6.18, "PBE0-D3(BJ)": 8.22}}, "atoms_about_M_at_the_top_Å": "Si(M) 0.00 0.00 0.00; O -0.63 -0.16 -1.48; O 1.60 0.24 0.02; O -0.46 1.50 0.52; O(X) -1.04 -0.75 1.27; F(Y) 0.29 -1.87 0.00; H(H) -0.61 -1.69 0.91; Si -1.56 -0.69 2.84; O 1.61 -0.94 2.76; O 2.84 -1.99 -0.74; O -1.81 0.83 3.31; O -0.45 -1.39 3.78; O -2.89 -1.58 2.87", "rates": {"25 °C": {"log10_prefactor_per_s": 12.6, "log10_rate_once_there_per_s": -10.7, "log10_rate_at_1_bar_per_s": -11.0, "its_range_over_the_methods": [-13.7, -10.9], "free_energy_of_reaction_eV": 0.7}, "400 °C": {"log10_prefactor_per_s": 11.9, "log10_rate_once_there_per_s": 1.6, "log10_rate_at_1_bar_per_s": -1.8, "its_range_over_the_methods": [-3.2, -1.8], "free_energy_of_reaction_eV": 1.26}, "900 °C": {"log10_prefactor_per_s": 11.7, "log10_rate_once_there_per_s": 5.8, "log10_rate_at_1_bar_per_s": 1.3, "its_range_over_the_methods": [0.5, 1.3], "free_energy_of_reaction_eV": 1.99}}}}, {"cell": 2, "atoms_M_and_X": [1, 55], "chosen_for": "being typical", "outcome": "The path has 2 saddles. The barrier counts from another minimum of the molecule's, which lies 0.04 eV under the path's start. The products' lowest form is 0.50 eV under the path's own end.", "over_the_free_gas_and_the_bare_film_eV": {"before the top": {"r²SCAN+rVV10": -0.44, "r²SCAN": -0.33, "rev-vdW-DF2": -0.38, "PBE0-D3(BJ)": -0.36}, "top": {"r²SCAN+rVV10": 0.93, "r²SCAN": 1.05, "rev-vdW-DF2": 0.93, "PBE0-D3(BJ)": 1.06}, "products": {"r²SCAN+rVV10": -0.14, "r²SCAN": -0.02, "rev-vdW-DF2": -0.01, "PBE0-D3(BJ)": -0.04}}, "barrier_eV": {"r²SCAN+rVV10": 1.36, "r²SCAN": 1.38, "rev-vdW-DF2": 1.31, "PBE0-D3(BJ)": 1.42}, "r²SCAN+rVV10": {"zero-point_energies_to_add_eV": {"before the top": 0.07, "top": 0.01, "products": 0.09}, "top's_imaginary_wavenumber_with_the_rest_of_the_film_held_per_cm": 451, "each_step's_start,_saddle_and_end_over_the_path's_start,_at_the_search's_settings,_eV": [[0.0, 1.28, 1.07], [1.07, 1.15, 0.83]], "bare_film": {"M's_neighbours_Å": "O 1.62, O 1.63, O 1.63, O 1.63", "X's_neighbours_Å": "Si 1.62, Si 1.63", "angles_at_X_from_M_degrees": [124], "distances_Å": {"M–X": 1.63}, "Bader_charges": {"M": 3.25, "X": -1.63}, "gap_at_Γ_eV": {"r²SCAN+rVV10": 6.21, "PBE0-D3(BJ)": 8.25}}, "before the top": {"distances_Å": {"M–X": 1.63, "M–Y": 5.05, "Y–H": 0.95, "X–H": 3.17}, "Bader_charges": {"M": 3.25, "X": -1.63, "Y": -0.78, "H": 0.75}, "Y's_neighbours_Å": "H 0.95", "gap_at_Γ_eV": {"r²SCAN+rVV10": 6.2, "PBE0-D3(BJ)": 8.25}}, "top": {"distances_Å": {"M–X": 1.78, "M–Y": 1.91, "Y–H": 1.31, "X–H": 1.1}, "Bader_charges": {"M": 3.26, "X": -1.55, "Y": -0.8, "H": 0.68}, "gap_at_Γ_eV": {"r²SCAN+rVV10": 6.22, "PBE0-D3(BJ)": 8.27}}, "products": {"distances_Å": {"M–X": 3.88, "M–Y": 1.6, "Y–H": 2.06, "X–H": 0.96}, "Bader_charges": {"M": 3.27, "X": -1.44, "Y": -0.86, "H": 0.65}, "Y's_neighbours_Å": "Si 1.60", "gap_at_Γ_eV": {"r²SCAN+rVV10": 6.13, "PBE0-D3(BJ)": 8.18}}, "atoms_about_M_at_the_top_Å": "Si(M) 0.00 0.00 0.00; O 0.59 0.12 1.51; O 0.19 -1.15 -1.15; O 0.87 1.23 -0.75; O(X) -1.55 0.85 -0.17; F(Y) -1.35 -1.10 0.79; H(H) -1.95 0.00 0.40; B 1.71 -0.38 2.09; Si -0.54 -1.28 -2.59; Si -2.23 1.07 -1.69; O -1.60 -0.03 -2.67; O -1.92 2.55 -2.20; O -3.79 0.86 -1.39", "rates": {"25 °C": {"log10_prefactor_per_s": 12.8, "log10_rate_once_there_per_s": -10.2, "log10_rate_at_1_bar_per_s": -10.6, "its_range_over_the_methods": [-12.5, -10.3], "free_energy_of_reaction_eV": 0.36}, "400 °C": {"log10_prefactor_per_s": 12.2, "log10_rate_once_there_per_s": 2.0, "log10_rate_at_1_bar_per_s": -1.7, "its_range_over_the_methods": [-2.6, -1.7], "free_energy_of_reaction_eV": 0.9}, "900 °C": {"log10_prefactor_per_s": 11.9, "log10_rate_once_there_per_s": 6.1, "log10_rate_at_1_bar_per_s": 1.4, "its_range_over_the_methods": [0.8, 1.4], "free_energy_of_reaction_eV": 1.58}}}}, {"cell": 3, "atoms_M_and_X": [15, 105], "chosen_for": "low products", "outcome": "The path has one saddle.", "over_the_free_gas_and_the_bare_film_eV": {"before the top": {"r²SCAN+rVV10": -0.31, "r²SCAN": -0.15, "rev-vdW-DF2": -0.19, "PBE0-D3(BJ)": -0.15}, "top": {"r²SCAN+rVV10": 0.55, "r²SCAN": 0.71, "rev-vdW-DF2": 0.63, "PBE0-D3(BJ)": 0.72}, "products": {"r²SCAN+rVV10": -1.05, "r²SCAN": -0.92, "rev-vdW-DF2": -0.8, "PBE0-D3(BJ)": -0.93}}, "barrier_eV": {"r²SCAN+rVV10": 0.86, "r²SCAN": 0.85, "rev-vdW-DF2": 0.81, "PBE0-D3(BJ)": 0.87}, "r²SCAN+rVV10": {"zero-point_energies_to_add_eV": {"before the top": 0.08, "top": -0.01, "products": 0.13}, "top's_imaginary_wavenumber_with_the_rest_of_the_film_held_per_cm": 429, "bare_film": {"M's_neighbours_Å": "O 1.62, O 1.62, O 1.62, O 1.63", "X's_neighbours_Å": "B 1.37, Si 1.63", "angles_at_X_from_M_degrees": [137], "distances_Å": {"M–X": 1.63}, "Bader_charges": {"M": 3.27, "X": -1.62}, "gap_at_Γ_eV": {"r²SCAN+rVV10": 6.21, "PBE0-D3(BJ)": 8.28}}, "before the top": {"distances_Å": {"M–X": 1.66, "M–Y": 3.22, "Y–H": 0.96, "X–H": 1.62}, "Bader_charges": {"M": 3.26, "X": -1.61, "Y": -0.8, "H": 0.76}, "Y's_neighbours_Å": "H 0.96", "gap_at_Γ_eV": {"r²SCAN+rVV10": 6.17, "PBE0-D3(BJ)": 8.23}}, "top": {"distances_Å": {"M–X": 1.8, "M–Y": 2.0, "Y–H": 1.13, "X–H": 1.23}, "Bader_charges": {"M": 3.27, "X": -1.56, "Y": -0.79, "H": 0.7}, "gap_at_Γ_eV": {"r²SCAN+rVV10": 6.2, "PBE0-D3(BJ)": 8.27}}, "products": {"distances_Å": {"M–X": 2.89, "M–Y": 1.6, "Y–H": 2.07, "X–H": 0.97}, "Bader_charges": {"M": 3.28, "X": -1.44, "Y": -0.85, "H": 0.66}, "Y's_neighbours_Å": "Si 1.60", "gap_at_Γ_eV": {"r²SCAN+rVV10": 6.29, "PBE0-D3(BJ)": 8.36}}, "atoms_about_M_at_the_top_Å": "Si(M) 0.00 0.00 0.00; O -0.79 -0.13 -1.40; O 1.32 -0.95 -0.14; O 0.74 1.46 0.13; O(X) -1.28 0.49 1.16; F(Y) -0.76 -1.58 0.97; H(H) -1.35 -0.72 1.38; B -1.74 1.58 1.89; O -3.13 -1.03 -0.64; O -1.90 2.81 1.34; O -2.05 1.40 3.21; O -0.70 -4.37 0.11", "rates": {"25 °C": {"log10_prefactor_per_s": 13.7, "log10_rate_once_there_per_s": -0.9, "log10_rate_at_1_bar_per_s": -3.4, "its_range_over_the_methods": [-6.2, -3.4], "free_energy_of_reaction_eV": -0.5}, "400 °C": {"log10_prefactor_per_s": 12.9, "log10_rate_once_there_per_s": 6.5, "log10_rate_at_1_bar_per_s": 1.5, "its_range_over_the_methods": [0.3, 1.5], "free_energy_of_reaction_eV": 0.07}, "900 °C": {"log10_prefactor_per_s": 12.7, "log10_rate_once_there_per_s": 9.0, "log10_rate_at_1_bar_per_s": 3.3, "its_range_over_the_methods": [2.6, 3.3], "free_energy_of_reaction_eV": 0.81}}}}, {"cell": 3, "atoms_M_and_X": [18, 91], "chosen_for": "a low top", "outcome": "The path has one saddle.", "over_the_free_gas_and_the_bare_film_eV": {"before the top": {"r²SCAN+rVV10": -0.56, "r²SCAN": -0.42, "rev-vdW-DF2": -0.47, "PBE0-D3(BJ)": -0.45}, "top": {"r²SCAN+rVV10": 0.54, "r²SCAN": 0.69, "rev-vdW-DF2": 0.6, "PBE0-D3(BJ)": 0.7}, "products": {"r²SCAN+rVV10": -0.17, "r²SCAN": -0.05, "rev-vdW-DF2": 0.03, "PBE0-D3(BJ)": -0.09}}, "barrier_eV": {"r²SCAN+rVV10": 1.1, "r²SCAN": 1.11, "rev-vdW-DF2": 1.08, "PBE0-D3(BJ)": 1.15}, "r²SCAN+rVV10": {"zero-point_energies_to_add_eV": {"before the top": 0.07, "top": 0.0, "products": 0.1}, "top's_imaginary_wavenumber_with_the_rest_of_the_film_held_per_cm": 445, "bare_film": {"M's_neighbours_Å": "O 1.61, O 1.62, O 1.62, O 1.63", "X's_neighbours_Å": "Si 1.62, Si 1.63", "angles_at_X_from_M_degrees": [133], "distances_Å": {"M–X": 1.63}, "Bader_charges": {"M": 3.27, "X": -1.62}, "gap_at_Γ_eV": {"r²SCAN+rVV10": 6.21, "PBE0-D3(BJ)": 8.28}}, "before the top": {"distances_Å": {"M–X": 1.63, "M–Y": 3.16, "Y–H": 0.95, "X–H": 3.03}, "Bader_charges": {"M": 3.27, "X": -1.62, "Y": -0.8, "H": 0.76}, "Y's_neighbours_Å": "H 0.95", "gap_at_Γ_eV": {"r²SCAN+rVV10": 6.22, "PBE0-D3(BJ)": 8.3}}, "top": {"distances_Å": {"M–X": 1.79, "M–Y": 1.97, "Y–H": 1.26, "X–H": 1.12}, "Bader_charges": {"M": 3.26, "X": -1.56, "Y": -0.81, "H": 0.69}, "gap_at_Γ_eV": {"r²SCAN+rVV10": 6.18, "PBE0-D3(BJ)": 8.25}}, "products": {"distances_Å": {"M–X": 3.65, "M–Y": 1.61, "Y–H": 1.61, "X–H": 0.96}, "Bader_charges": {"M": 3.27, "X": -1.5, "Y": -0.86, "H": 0.7}, "Y's_neighbours_Å": "Si 1.61", "gap_at_Γ_eV": {"r²SCAN+rVV10": 6.08, "PBE0-D3(BJ)": 8.17}}, "atoms_about_M_at_the_top_Å": "Si(M) 0.00 0.00 0.00; O -0.78 -1.05 0.96; O -0.09 1.57 0.44; O -0.91 0.04 -1.39; O(X) 1.33 -0.88 -0.82; F(Y) 1.59 -0.09 1.16; H(H) 1.91 -0.72 0.12; Si 1.42 -2.09 -1.96; O -0.12 -0.42 3.45; O 0.49 -3.33 -1.50; O 0.89 -1.49 -3.35; O 2.94 -2.55 -2.04", "rates": {"25 °C": {"log10_prefactor_per_s": 13.2, "log10_rate_once_there_per_s": -5.4, "log10_rate_at_1_bar_per_s": -5.4, "its_range_over_the_methods": [-6.5, -5.1], "free_energy_of_reaction_eV": 0.33}, "400 °C": {"log10_prefactor_per_s": 12.4, "log10_rate_once_there_per_s": 4.2, "log10_rate_at_1_bar_per_s": 1.4, "its_range_over_the_methods": [0.2, 1.4], "free_energy_of_reaction_eV": 0.88}, "900 °C": {"log10_prefactor_per_s": 12.2, "log10_rate_once_there_per_s": 7.5, "log10_rate_at_1_bar_per_s": 3.2, "its_range_over_the_methods": [2.5, 3.2], "free_energy_of_reaction_eV": 1.59}}}}], "run_times": ["r²SCAN+rVV10 relaxation of the film alone, in VASP, 3 runs (110 atoms): 258 to 313 s each on 16 vCPUs (AMD EPYC).", "a search for the reaction's paths with the learned potential PET-MAD and D3(BJ), 3 runs (112 atoms): 3,416 to 4,184 s each on 8 vCPUs (AMD EPYC).", "r²SCAN+rVV10 search for the saddle and its two sides, in VASP, with the learned potential PET-MAD choosing the steps, 6 runs (112 atoms): 1,321 to 4,181 s each on 16 vCPUs (AMD EPYC, Intel Xeon).", "r²SCAN+rVV10 relaxation of the products, in VASP, with the learned potential PET-MAD choosing the steps, 6 runs (112 atoms): 181 to 462 s each on 16 vCPUs (AMD EPYC, Intel Xeon).", "single points in r²SCAN+rVV10, then rev-vdW-DF2, then r²SCAN, then PBE0-D3(BJ), in VASP, 22 runs (2 to 112 atoms): 238 to 3,147 s each on 16 vCPUs (AMD EPYC, Intel Xeon).", "r²SCAN+rVV10 vibrations of the reacting atoms, by finite differences, in VASP, 24 runs (110 to 112 atoms): 570 to 1,696 s each on 16 vCPUs (AMD EPYC, Intel Xeon).", "r²SCAN+rVV10 single points with no spin, opposed spins and as a triplet, in VASP, 12 runs (112 atoms): 584 to 1,063 s each on 16 vCPUs (AMD EPYC, Intel Xeon).", "r²SCAN+rVV10 relaxation of the film once the gas is taken out, in VASP, with the learned potential PET-MAD choosing the steps, 6 runs (110 atoms): 178 to 296 s each on 16 vCPUs (AMD EPYC, Intel Xeon).", "r²SCAN+rVV10 relaxation and vibrations of the free gas, in VASP (2 atoms): 341 s on 16 vCPUs (Intel Xeon)."]}